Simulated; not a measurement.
{"material": "amorphous SiO₂/largely crystalline HfO₂ with an oxide layer of 75% Ge and 25% Ti", "family": "dipole layers between amorphous silica and largely crystalline hafnia", "design": {"dopant": "Ge", "codopant": "Ti", "share": 25}, "added_cations_1e14_per_cm2": {"Ge": 5.44, "Ti": 1.81}, "method": "Learned potentials made this structure. NEP89 quenched the two films, and PET-MAD relaxed them, and then, with every mass set to 25 u, melted the middle of the stack at 5000 K, held it at 3200 K for 4.5 ps, cooled it to 1400 K in 9 ps and then to 100 K, and relaxed it. r²SCAN at 500 eV (PAW, Γ point, dipole correction) then relaxed it for up to 12 steps, towards 0.12 eV/Å. Atoms tagged 0 stayed where the potentials put them, and those tagged 2 moved as one body. The undoped stacks' and crystalline oxides' values were calculated beforehand in the DFT code, with the same PAW files. A threshold shift is the vacuum step of a blank, which is the same stack with a layer of HfO₂, less this stack's.", "check_against_measurements": "This method missed its check: for six elements, differences between mean shifts were 0.32 V off, where 0.25 was allowed and predicting no change gives 0.44. That supports a large change's direction, and not its size. The other quantities are unchecked. No measured shift was compared for Ge. Measured with Ti alone, in other stacks: about +0.25 V for 1 nm of its oxide (Maeng et al., Applied Physics Letters 96, 082905, 2010).", "limits": "There is no silicon channel, gate metal or fixed charge, and the layer was put at the interface by hand. The potentials have no explicit long-range electrostatics. PET-MAD's energies favour large dipoles more than r²SCAN's do, so it probably exaggerates differences between layers. The slab's free faces can set its gap. The melt's height is fixed by an assumed volume for each oxide, which the added thickness mostly repeats.", "note": "This is one small glass. Its step scatters from glass to glass by 0.6 to 1.2 V, depending on the layer, so only the mean of many is a prediction. A state's shares are as the DFT code divides it among the atoms, and another division would give other shares.", "zero_of_the_shifts": "The blank only adds HfO₂ to HfO₂, which should shift nothing, yet its vacuum step lies 0.26 ± 0.05 V from that of the stack with no layer, for an unknown cause. So the zero of these shifts is unsure by about that much, and those from the blank were mostly more negative than the measured ones. This layer's mean shift is negative from the blank and positive from the stack with no layer, so the calculation doesn't show which way it moves a threshold.", "threshold_shift_of_all_cells_V": {"mean": -0.03, "standard_error": 0.064, "cells": 124, "mean_from_the_stack_with_no_layer": 0.237}, "r2SCAN": {"vacuum_step_hafnia_less_silica_eV": -1.338, "slab_gap_eV": 3.699, "highest_filled_state_shares": {"Si": 0.01, "O": 0.95, "Hf": 0.03, "Ti": 0.01, "Ge": 0.0}, "lowest_empty_state_shares": {"Si": 0.0, "O": 0.21, "Hf": 0.03, "Ti": 0.73, "Ge": 0.03}, "threshold_shift_V": -0.495, "largest_force_left_eV_per_angstrom": 0.105, "dopants": {"Ge": {"effective_coordination_number": 4.07, "oxygen_bond_angstrom": 1.76, "share_of_its_oxygens_on_Si": 0.38, "share_of_its_oxygens_on_Hf": 0.33}, "Ti": {"effective_coordination_number": 4.8, "oxygen_bond_angstrom": 1.902, "share_of_its_oxygens_on_Si": 0.45, "share_of_its_oxygens_on_Hf": 0.45}}, "Si_O_Si_bridges": 41, "oxygens_on_one_Si": 15, "O_O_bonds": 0}, "structure_from_the_learned_potentials": {"cell_angstrom": [10.5, 10.5, 29.0], "elements": "Si O O O O Si O Si O O O O O O O O Si O O O O Si Si O Si Si Si Si O O O O O O O O O Si O O O Si Si O O O Si O Si Si Si Si O O Si O O O O O O O Si Si O O Si Si O Si O O Hf O O O Hf O O Hf O Hf Hf Hf O O O Hf Hf Hf O O O O O O O O O O O Hf O Hf Hf O O O Hf Hf O Hf O Hf O O O O O Hf Hf O O O O O Hf O O O O Hf Hf O Hf O O O O O O O Hf Hf O O Ti O O O O O O O O O O Ge Ti Ge O Ge O O Ge Ge O Ge", "tags": "111110011001101000000000011101110111111111001001100110110110101100000001212111111121211212121212122122221121111111212222212221112212211122221222111111111111111111111111", "positions_angstrom": [[2.129, 8.504, 12.979], [5.926, 4.093, 11.338], [10.248, 9.574, 12.051], [1.916, 7.416, 11.806], [4.134, 10.493, 10.332], [8.188, 0.898, 6.744], [1.486, 5.811, 5.095], [2.732, 0.292, 11.008], [0.354, 5.435, 12.412], [5.612, 6.841, 7.091], [10.018, 4.666, 8.354], [8.344, 3.332, 10.033], [8.72, 4.068, 17.878], [2.063, 1.444, 7.715], [8.636, 9.251, 10.245], [3.98, 1.221, 5.766], [5.26, 0.381, 6.337], [0.76, 6.857, 7.41], [5.217, 0.581, 7.937], [10.128, 4.132, 5.848], [8.543, 2.496, 7.07], [6.962, 6.324, 7.89], [1.515, 7.2, 6.004], [6.756, 0.891, 5.932], [4.861, 9.972, 9.045], [0.874, 6.359, 11.157], [9.71, 2.477, 10.38], [9.467, 0.37, 12.654], [9.312, 0.175, 5.769], [2.818, 1.857, 11.275], [3.268, 7.888, 13.978], [5.134, 5.993, 12.949], [3.102, 7.544, 6.218], [10.108, 7.214, 10.64], [3.229, 4.528, 11.663], [7.846, 8.391, 15.347], [6.222, 9.366, 9.627], [10.269, 2.37, 14.848], [1.565, 10.441, 9.943], [10.277, 1.669, 9.086], [6.91, 5.523, 9.397], [3.458, 2.645, 14.429], [1.259, 4.335, 5.808], [4.125, 8.691, 8.352], [1.45, 5.705, 9.773], [7.865, 5.227, 7.024], [2.407, 1.551, 6.084], [8.298, 4.982, 11.938], [9.466, 4.764, 13.077], [0.943, 5.465, 8.231], [9.067, 4.085, 7.103], [7.67, 9.168, 8.996], [8.026, 10.45, 13.273], [0.387, 9.993, 7.634], [9.348, 8.406, 11.374], [10.4, 0.873, 13.882], [1.448, 0.438, 5.388], [9.227, 1.424, 11.49], [4.121, 1.159, 14.605], [7.754, 7.709, 8.322], [0.521, 3.298, 10.95], [8.077, 10.421, 8.089], [7.368, 4.523, 10.653], [4.733, 4.519, 12.374], [0.643, 8.482, 5.451], [5.111, 9.277, 6.012], [0.287, 9.986, 6.01], [4.492, 8.036, 6.896], [2.027, 2.975, 5.351], [0.948, 0.635, 8.635], [1.867, 4.512, 7.311], [9.85, 3.228, 13.457], [8.46, 9.728, 22.367], [3.774, 0.854, 18.073], [4.58, 9.722, 23.853], [6.064, 2.893, 16.387], [10.213, 1.192, 19.754], [10.46, 6.829, 16.142], [8.859, 2.137, 15.688], [2.075, 6.103, 18.527], [8.425, 7.774, 12.549], [4.818, 8.135, 19.774], [0.626, 0.967, 23.464], [2.222, 9.868, 18.516], [7.345, 0.98, 22.084], [6.027, 5.359, 18.921], [2.643, 6.448, 16.629], [5.877, 0.974, 23.477], [4.867, 1.402, 16.442], [3.218, 6.213, 22.373], [0.736, 9.876, 20.014], [1.771, 9.715, 23.891], [8.55, 6.237, 19.954], [4.58, 6.216, 23.855], [3.62, 6.324, 20.069], [1.772, 6.212, 23.892], [3.499, 2.605, 20.353], [7.025, 6.228, 23.905], [1.775, 2.713, 23.891], [8.695, 9.637, 20.304], [4.63, 4.472, 21.89], [0.628, 7.965, 23.468], [4.626, 0.97, 21.892], [0.627, 4.465, 23.467], [1.585, 2.964, 17.364], [3.252, 2.96, 16.045], [4.583, 2.724, 23.846], [3.444, 9.7, 20.215], [7.752, 2.373, 17.256], [10.242, 8.093, 19.805], [6.575, 7.881, 18.742], [4.778, 1.108, 19.817], [1.306, 8.04, 18.46], [9.896, 4.425, 19.647], [9.873, 0.979, 21.88], [3.067, 4.247, 18.371], [9.877, 7.973, 21.884], [4.63, 7.964, 21.895], [9.83, 9.728, 23.838], [5.877, 4.475, 23.479], [8.463, 6.228, 22.373], [0.589, 4.866, 17.856], [7.348, 7.976, 22.087], [7.026, 2.726, 23.899], [7.023, 9.726, 23.896], [8.143, 6.356, 16.988], [4.587, 4.23, 19.668], [6.498, 0.435, 17.252], [2.099, 0.965, 22.076], [9.831, 6.223, 23.846], [8.839, 2.765, 20.318], [8.461, 2.729, 22.368], [3.216, 9.716, 22.374], [8.77, 0.938, 18.378], [7.534, 9.793, 18.641], [9.029, 8.429, 18.134], [9.875, 4.476, 21.884], [2.104, 7.963, 22.083], [7.348, 4.482, 22.089], [2.1, 4.464, 22.078], [0.604, 6.179, 20.028], [9.833, 2.724, 23.84], [5.879, 7.972, 23.482], [3.216, 2.716, 22.369], [1.002, 8.816, 14.076], [1.15, 1.026, 18.144], [9.666, 5.18, 16.29], [2.61, 9.903, 12.336], [9.029, 5.332, 14.539], [10.064, 9.603, 16.201], [0.319, 3.729, 15.79], [3.894, 8.402, 18.046], [2.476, 9.478, 16.3], [5.968, 9.938, 19.919], [5.052, 7.515, 15.701], [4.582, 3.542, 13.658], [5.909, 8.671, 13.304], [7.401, 6.312, 18.571], [0.922, 10.174, 15.305], [7.595, 8.818, 13.685], [1.03, 1.548, 15.728], [3.438, 7.927, 16.33], [5.85, 2.634, 19.223], [0.735, 2.95, 19.449], [4.945, 7.389, 13.945], [2.009, 3.258, 11.88], [2.053, 2.894, 13.613], [9.208, 8.003, 16.396]]}, "structure_after_r2SCAN": {"cell_angstrom": [10.5, 10.5, 29.0], "elements": "Si O O O O Si O Si O O O O O O O O Si O O O O Si Si O Si Si Si Si O O O O O O O O O Si O O O Si Si O O O Si O Si Si Si Si O O Si O O O O O O O Si Si O O Si Si O Si O O Hf O O O Hf O O Hf O Hf Hf Hf O O O Hf Hf Hf O O O O O O O O O O O Hf O Hf Hf O O O Hf Hf O Hf O Hf O O O O O Hf Hf O O O O O Hf O O O O Hf Hf O Hf O O O O O O O Hf Hf O O Ti O O O O O O O O O O Ge Ti Ge O Ge O O Ge Ge O Ge", "tags": "111110011001101000000000011101110111111111001001100110110110101100000001212111111121211212121212122122221121111111212222212221112212211122221222111111111111111111111111", "positions_angstrom": [[2.113, 8.643, 12.934], [5.945, 4.177, 11.332], [10.261, 9.691, 11.998], [1.941, 7.554, 11.751], [4.144, 10.53, 10.324], [8.188, 0.898, 6.744], [1.486, 5.811, 5.095], [2.74, 0.38, 10.97], [0.39, 5.56, 12.365], [5.612, 6.841, 7.091], [10.018, 4.666, 8.354], [8.335, 3.397, 9.984], [8.72, 4.267, 17.746], [2.063, 1.444, 7.715], [8.607, 9.31, 10.246], [3.98, 1.221, 5.766], [5.26, 0.381, 6.337], [0.76, 6.857, 7.41], [5.217, 0.581, 7.937], [10.128, 4.132, 5.848], [8.543, 2.496, 7.07], [6.962, 6.324, 7.89], [1.515, 7.2, 6.004], [6.756, 0.891, 5.932], [4.861, 9.972, 9.045], [0.907, 6.479, 11.112], [9.722, 2.567, 10.315], [9.473, 0.486, 12.592], [9.312, 0.175, 5.769], [2.788, 1.963, 11.136], [3.267, 8.05, 13.927], [5.098, 6.16, 12.825], [3.102, 7.544, 6.218], [10.139, 7.323, 10.596], [3.245, 4.632, 11.54], [7.819, 8.593, 15.29], [6.213, 9.35, 9.622], [10.28, 2.537, 14.762], [1.576, 10.444, 9.931], [10.293, 1.698, 9.06], [6.883, 5.556, 9.376], [3.428, 2.813, 14.341], [1.259, 4.335, 5.808], [4.125, 8.691, 8.352], [1.465, 5.771, 9.748], [7.865, 5.227, 7.024], [2.407, 1.551, 6.084], [8.332, 5.103, 11.856], [9.488, 4.908, 13.005], [0.943, 5.465, 8.231], [9.067, 4.085, 7.103], [7.662, 9.169, 8.99], [8.026, 10.573, 13.193], [0.387, 9.993, 7.634], [9.376, 8.497, 11.355], [10.403, 1.023, 13.802], [1.448, 0.438, 5.388], [9.238, 1.538, 11.438], [4.115, 1.342, 14.505], [7.754, 7.709, 8.322], [0.512, 3.426, 10.865], [8.077, 10.421, 8.089], [7.374, 4.585, 10.624], [4.721, 4.662, 12.297], [0.643, 8.482, 5.451], [5.111, 9.277, 6.012], [0.287, 9.986, 6.01], [4.492, 8.036, 6.896], [2.027, 2.975, 5.351], [0.948, 0.635, 8.635], [1.867, 4.512, 7.311], [9.864, 3.376, 13.372], [8.453, 9.986, 22.26], [3.773, 1.074, 17.97], [4.572, 9.98, 23.746], [6.055, 3.095, 16.255], [10.196, 1.43, 19.652], [10.447, 7.028, 16.047], [8.858, 2.307, 15.579], [2.055, 6.342, 18.419], [8.484, 7.868, 12.556], [4.809, 8.388, 19.674], [0.618, 1.225, 23.356], [2.209, 10.105, 18.416], [7.338, 1.238, 21.976], [6.023, 5.595, 18.844], [2.634, 6.687, 16.527], [5.869, 1.232, 23.37], [4.871, 1.598, 16.337], [3.21, 6.47, 22.265], [0.736, 10.116, 19.915], [1.763, 9.972, 23.784], [8.537, 6.477, 19.854], [4.572, 6.474, 23.747], [3.603, 6.568, 19.96], [1.764, 6.47, 23.784], [3.494, 2.855, 20.244], [7.017, 6.486, 23.798], [1.767, 2.971, 23.783], [8.696, 9.894, 20.193], [4.622, 4.73, 21.782], [0.62, 8.223, 23.361], [4.618, 1.228, 21.784], [0.619, 4.723, 23.36], [1.578, 3.19, 17.265], [3.228, 3.152, 15.943], [4.575, 2.982, 23.739], [3.439, 9.95, 20.109], [7.742, 2.582, 17.129], [10.243, 8.337, 19.703], [6.561, 8.118, 18.65], [4.767, 1.356, 19.711], [1.29, 8.279, 18.35], [9.88, 4.662, 19.538], [9.865, 1.237, 21.773], [3.051, 4.488, 18.254], [9.869, 8.231, 21.777], [4.622, 8.222, 21.788], [9.822, 9.986, 23.731], [5.869, 4.732, 23.372], [8.455, 6.486, 22.265], [0.579, 5.1, 17.747], [7.34, 8.234, 21.98], [7.018, 2.984, 23.792], [7.015, 9.984, 23.789], [8.144, 6.57, 16.904], [4.563, 4.48, 19.556], [6.499, 0.64, 17.128], [2.091, 1.223, 21.968], [9.823, 6.481, 23.738], [8.826, 3.014, 20.209], [8.453, 2.987, 22.261], [3.208, 9.974, 22.267], [8.748, 1.177, 18.285], [7.527, 10.029, 18.538], [9.017, 8.649, 18.042], [9.867, 4.734, 21.776], [2.096, 8.221, 21.975], [7.34, 4.739, 21.981], [2.092, 4.722, 21.97], [0.594, 6.42, 19.923], [9.826, 2.982, 23.733], [5.871, 8.23, 23.374], [3.208, 2.974, 22.262], [0.98, 8.932, 14.03], [1.139, 1.264, 18.058], [9.664, 5.376, 16.203], [2.593, 10.064, 12.34], [9.03, 5.495, 14.45], [10.059, 9.797, 16.108], [0.316, 3.913, 15.699], [3.894, 8.636, 17.942], [2.495, 9.71, 16.193], [5.962, 10.191, 19.803], [5.064, 7.716, 15.611], [4.543, 3.742, 13.609], [5.921, 8.781, 13.178], [7.387, 6.555, 18.476], [0.921, 10.351, 15.202], [7.591, 8.949, 13.611], [1.03, 1.732, 15.638], [3.445, 8.154, 16.227], [5.822, 2.873, 19.077], [0.723, 3.196, 19.357], [4.937, 7.533, 13.861], [2.017, 3.375, 11.766], [2.038, 3.014, 13.494], [9.198, 8.203, 16.312]]}, "run_times": ["melt and quench of 2 cells with the learned potential PET-MAD, 64 runs (168 atoms): 2,478 to 6,967 s each on 4 vCPUs (AMD EPYC, Intel Xeon).", "r²SCAN relaxation, 127 runs (168 atoms): 91 to 1,007 s each on 16 vCPUs (AMD EPYC, Intel Xeon).", "HSE06 single point, 4 runs (168 atoms): 656 to 1,028 s each on 16 vCPUs (AMD EPYC, Intel Xeon)."]}